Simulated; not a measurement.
{"formula": "ScPdPtGa", "space_group": "F-43m", "property": "surface energy and work function", "of": {"face": "(1 0 0)", "terminations": ["half a plane of PdPt, with ScGa at 1.59 Å beneath it as cut", "half a plane of PdPt, with ScGa at 1.59 Å beneath it as cut"]}, "method": {"name": "r²SCAN on a slab", "program": "dft", "known_error": "In our r²SCAN tests, work functions were 0.2 eV too low on average and up to 0.7 (37 faces of 16 crystals), and five elements' mean surface energies within 21% of measurement; compounds' are untested."}, "notes": ["The surface stress is rough: in our test on one face of a metal, it went from 0.8 to 1.9 N/m with the mesh and the thickness.", "The cut leaves half of one plane on each side, and a face that ends in a whole plane can have very different values.", "The cut breaks 19.9 Pd–Pt (3.17 Å), 9.9 Pd–Ga (2.75 Å), 9.9 Pt–Ga (2.75 Å), 9.9 Sc–Ga (3.17 Å), 9.9 Sc–Pd (2.75 Å) and 9.9 Sc–Pt (2.75 Å) bonds per nm², for the two new faces together.", "The slab's two sides end in the same planes, but their atoms may lie differently, so its energy and stress are their means, and any pair of numbers has one for each.", "The slab is bare and stoichiometric. A learned potential (PET-OMat) chose its cut and starting positions, from which r²SCAN relaxed it, with its middle held. A reconstruction may have been missed, and no other thickness was tried.", "The values leave out spin–orbit coupling."], "values": {"mean_surface_energy_J_per_m2": 1.61, "work_function_eV": [4.32, 4.36], "mean_tensile_surface_stress_averaged_over_directions_N_per_m": 1.5, "outer_atoms_move_out_from_slab_middle_A": [{"Pd": -0.17, "Pt": -0.36}, {"Pd": -0.29, "Pt": -0.23}]}, "structure": {"cell": {"a": 6.345}, "sites": [["Sc", "4a", 0, 0, 0], ["Pd", "4c", 0.25, 0.25, 0.25], ["Pt", "4d", 0.75, 0.75, 0.75], ["Ga", "4b", 0.5, 0.5, 0.5]], "relaxed_in": "r²SCAN", "starting_structure": "a calculated one from the Alexandria database", "slab": {"atoms": 40, "thickness_A": 15.9, "surface_cell": {"a": 4.49, "b": 8.97, "gamma": 90.0}}}, "ground_state": {"method": "r²SCAN", "program": "dft", "energy_above_hull_meV_per_atom": 36, "magnetic_order": "none"}, "notes_on_the_results": {"notes": ["Another cut of this face gives 1.67 J/m², as the mean of its two sides.", "Another cut of this face gives 1.67 J/m²."]}, "run_times": {"this_property": ["The learned potential PET-OMat, first guess at the structure, which DFT may not use (4 atoms): 13 s on 4 vCPUs (AMD EPYC).", "The learned potential PET-OMat, screening and relaxations of candidate slabs, 3 runs (at most 112 atoms): from 31 s (1 face) to 3.4 min (8 faces) on 16 vCPUs (AMD EPYC), summing to 4.5 min.", "r²SCAN relaxation in a fixed cell, 6 runs (cell with vacuum): from 22 s (16 atoms, 81 k-points, 4 steps) to 2.6 min (40 atoms, 45 k-points, 5 steps) on 16 vCPUs (Intel Xeon), summing to 9.7 min.", "r²SCAN single point, 8 runs: from 17 s (16 atoms, 169 k-points, cell with vacuum) to 2.9 min (32 atoms, 91 k-points, cell with vacuum) on 16 vCPUs (Intel Xeon), summing to 13 min.", "r²SCAN single point, 4 runs: from 2.0 min (4 atoms, 3,042 k-points) to 2.9 min (4 atoms, 3,393 k-points) on 4 vCPUs (Intel Xeon), summing to 9.5 min.", "Together these used 8.0 vCPU-hours.", "These runs were for 6 cuts of its faces together."]}}